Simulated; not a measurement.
{"formula": "Mg", "space_group": "Im-3m", "property": "surface energy and work function", "of": {"face": "(1 0 0)", "termination": "half a plane of Mg, with Mg at 1.78 Å beneath it as cut"}, "method": {"name": "r²SCAN on a slab", "program": "dft", "known_error": "In our r²SCAN tests, work functions were 0.2 eV too low on average and up to 0.7 (37 faces of 16 crystals), and five elements' mean surface energies within 21% of measurement; compounds' are untested."}, "notes": ["The surface stress is rough: in our test on one face of a metal, it went from 0.8 to 1.9 N/m with the mesh and the thickness.", "The cut leaves half of one plane on each side, and a face that ends in a whole plane can have very different values.", "The cut breaks 55.3 Mg–Mg (3.08 to 3.56 Å) bonds per nm², for the two new faces together.", "The slab is bare and stoichiometric. A learned potential (PET-OMat) chose its cut and starting positions, from which r²SCAN relaxed it, with its middle held. A reconstruction may have been missed, and no other thickness was tried.", "The remaining notes are on the crystal's structure and ground state.", "A real form can lie above another if it is made at high pressure or temperature. DFT can also misrank two forms, as r²SCAN puts rutile above anatase, and hcp Co above bcc."], "values": {"surface_energy_J_per_m2": 0.84, "work_function_eV": 3.61, "tensile_surface_stress_averaged_over_directions_N_per_m": 1.1, "outer_atoms_move_out_from_slab_middle_A": {"Mg": -0.15}}, "measured": ["Measured on Mg (P63/mmc): mean surface energy 0.79 J/m².", "Measured on Mg (phase not stated): work function 3.66 eV (polycrystal, not well substantiated, photoelectric).", "Measured on Mg (P63/mmc): work function 3.67 eV (average value).", "Measured on Mg (hcp, P63/mmc): work function 3.66 eV."], "structure": {"cell": {"a": 3.558}, "sites": [["Mg", "2a", 0, 0, 0]], "relaxed_in": "r²SCAN", "starting_structure": "a calculated one from the Materials Project", "slab": {"atoms": 18, "thickness_A": 16.0, "surface_cell": {"a": 3.56, "b": 7.12, "gamma": 90.0}}}, "ground_state": {"method": "r²SCAN", "program": "dft", "energy_above_hull_meV_per_atom": 29, "magnetic_order": "none"}, "notes_on_the_results": {"notes": ["Another cut of this face gives 0.8 J/m².", "The remaining notes are on the crystal's structure and ground state.", "The crystal lies 29 meV per atom above another structure of this formula, a measured one (COD 9012001) in space group P6_3/mmc."]}, "run_times": {"this_property": ["The learned potential PET-OMat, first guess at the structure, which DFT may not use (1 atom): 11 s on 4 vCPUs (AMD EPYC).", "The learned potential PET-OMat, screening and relaxations of candidate slabs, 3 runs (at most 112 atoms): from 26 s (1 face) to 71 s (7 faces) on 16 vCPUs (AMD EPYC), summing to 2.3 min.", "r²SCAN relaxation in a fixed cell (6 atoms, 144 k-points, cell with vacuum, 4 steps): 11 s on 4 vCPUs (AMD EPYC).", "r²SCAN relaxation in a fixed cell, 4 runs (cell with vacuum): from 7 s (9 atoms, 121 k-points, 3 steps) to 27 s (22 atoms, 48 k-points, 5 steps) on 16 vCPUs (AMD EPYC), summing to 65 s.", "r²SCAN single point, 7 runs: from 10 s (1 atom, 8,424 k-points) to 25 s (2 atoms, 4,736 k-points) on 4 vCPUs (AMD EPYC), summing to 2.0 min.", "r²SCAN single point, 3 runs (cell with vacuum): from 10 s (11 atoms, 198 k-points) to 25 s (22 atoms, 108 k-points) on 16 vCPUs (AMD EPYC), summing to 54 s.", "Together these used 78 vCPU-minutes.", "These runs were for 5 cuts of its faces together."]}}